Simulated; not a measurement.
{"formula": "InAs", "space_group": "F-43m", "property": "point defect", "of": {"defect": "interstitial Fe"}, "method": {"name": "HSE06 supercell at one k-point, with the atoms relaxed from where r²SCAN+rVV10 left them after a search in PBEsol, and corrected for its size, with r²SCAN+rVV10's changes of energy in a larger supercell of 128 atoms", "program": "VASP 6.6.1, with our DFT code for the band gap and the permittivities, and pydefect 0.10.1 for the correction", "known_error": "Twelve levels of V to Ni in five semiconductors, none an oxide or halide, lay 0.2 eV too near the valence band on average and up to 0.75; those tests had no larger supercell and no relaxation in the hybrid. This method failed a later check on impurities in Ge, which was that check's only host with a gap under 1 eV. It missed 9 of 19 measured levels, and we allowed at most a fifth. With each missed one put at a band edge, it was off by 31% of the gap on average, and a guess of mid-gap by 24%. That leaves out 11 more, which it hadn't settled or hadn't been run for."}, "notes": ["Charges from +4 to −2 were calculated, in a supercell of 54 atoms whose images lie 12.9 Å apart. There, at one mean-value k-point, away from Γ, VASP relaxed 41 defect structures with PBEsol, and then, with r²SCAN+rVV10, the best at each charge that the defect held. A relaxation stops, often at its first step in the second functional, once it is predicted to gain under 4 meV more in the first or 8 meV in the second, and that gain is counted. One that runs out of steps may have up to 50 meV left. The size correction (after Kumagai and Oba) uses a static permittivity of 14.9, from our DFT code's perturbation theory with r²SCAN. That functional gives this crystal a direct gap of only 0.15 eV, so the permittivity is a rough one, from a coarse k-mesh that avoids the points of high symmetry.", "Where Fe has a partly filled d or f shell, its levels are less sure, since its starting structures and spins come from semilocal functionals, and a hybrid too can misplace such a shell.", "Only its likeliest places were calculated, so a lower one may have been missed. Only the nearest neighbours are listed, so longer bonds may be left out."], "caution": "Some of these results are doubtful; see the notes after them.", "values": {"host_band_gap_eV": 0.43, "stable_charges": null, "transition_levels": [{"charges": "+2/+1", "above_valence_band_eV": null, "below_conduction_band_eV": null}, {"charges": "+1/0", "above_valence_band_eV": null, "below_conduction_band_eV": null}]}, "structure": {"cell": {"a": 6.082}, "sites": [["In", "4a", 0, 0, 0], ["As", "4c", 0.25, 0.25, 0.25]], "relaxed_in": "r²SCAN+rVV10", "starting_structure": "a measured one from the Crystallography Open Database"}, "ground_state": {"method": "r²SCAN+rVV10", "program": "our DFT code", "energy_above_hull_meV_per_atom": 0, "magnetic_order": "none"}, "notes_on_the_results": {"notes": ["VASP then relaxed the perfect cell and nine of the defect's structures in HSE06, on the same lattice but without dispersion forces. The perfect cell's atoms hardly moved. The valence-band top is the perfect cell's highest level, moved by r²SCAN's step from its k-point to the true top, and the gap of 0.4 eV is HSE06's by our DFT code.", "With r²SCAN+rVV10, VASP also relaxed the states that are stable or nearly so in a larger supercell, of 128 atoms whose images lie 17.2 Å apart, and corrected them likewise. That changed their energies by +0.07 eV at +2 and +0.06 eV at +1. HSE06 wasn't run in that cell, and its energies at those charges are given the same changes.", "As the Fermi level rises through the gap, the defect's charge seems to go from +2 to +1, then 0. (+2/+1) isn't settled: at a charge of +1, a further electron may well be held like the one before it, but this method can't show by how much. (+1/0) isn't settled: at a charge of +1, a further electron may well be held like the one before it, but this method can't show by how much. It isn't known whether the defect can turn negative.", "Counting from the valence-band top, the study from r²SCAN+rVV10's energies, in the same gap, has (+2/+1) at 0.41 eV; (+1/0) not settled.", "At a charge of +2, with four unpaired electrons and 93% of the atoms' spin on one Fe, it has 4 As at 2.58 to 2.61 Å and 1 In at 3.09 Å.", "At a charge of −1 the run of a structure that isn't among the stable ones in r²SCAN didn't finish soundly, and is left out.", "The defect's own relaxation in HSE06 gained 0.10 eV at +4, 0.01 eV at +3, 0.02 eV at +2, 0.02 eV at +1, 0.06 eV at 0 and 0.04 eV at −2.", "These further numbers aren't settled. By HSE06's own states, at +4, +3, +2, +1, 0 and −2, (+2/+1) lies 0.18 eV inside the conduction band, and (+1/0) lies 1.29 eV inside the conduction band. The energy of so spread an electron depends on the cell. At its one k-point, the perfect crystal's lowest empty level lies 1.58 eV above the conduction-band bottom, and the electron gains up to 0.09 eV by exchange with itself.", "This defect has settled charges or levels only in r²SCAN+rVV10, so no other functional confirms them.", "Across a series of dopants between the atoms in this crystal, r²SCAN+rVV10 and HSE06 only partly agree on the trend of the levels that both give as values. Among 6 dopants, 15 pairs of those levels have the same charges and lie at least 5% of the gap apart in some functional, and both put 11 of these pairs in the same order. That leaves out any level that one of them doesn't settle, on which they may agree less. On whether a dopant can turn positive, negative, both or neither anywhere in the gap, they agree for 11 of the 11 whose stable charges both give. DD-RSH-CAM has too few of those levels to be compared.", "The remaining notes are on the crystal's structure and ground state.", "In r²SCAN+rVV10, a gap as narrow as this crystal's is often half the real one, or less."]}, "run_times": {"this_property": ["Our DFT code, r²SCAN single point, 2 runs (2 atoms): 2 s (6×6×6 k-mesh) and 6 s (9×9×9 k-mesh) on 4 vCPUs (AMD EPYC 9R45).", "Our DFT code, r²SCAN single point with band energies, 4 runs (2 atoms, 7×7×7 k-mesh): from 3 s (bands at 2 k-points) to 5 s (bands at 4 k-points) on 4 vCPUs, summing to 16 s.", "Our DFT code, HSE06 single point with band energies, 2 runs (2 atoms, 7×7×7 k-mesh): 5 s (bands at 1 k-point) and 17 s (bands at 2 k-points) on 16 vCPUs (AMD EPYC).", "Our DFT code, r²SCAN DFPT permittivity and Born charges with their ground state (2 atoms, 5×5×5 k-mesh): 16 s on 4 vCPUs (Intel Xeon Platinum 8488C).", "Our DFT code, r²SCAN DFPT Γ-point phonons with their ground state (2 atoms, 5×5×5 k-mesh): 31 s on 4 vCPUs (Intel Xeon Platinum 8259CL).", "pydefect, finite-size charge corrections, 53 runs: 2 to 4 s each on 4 vCPUs, summing to 1.9 min.", "Its runs, timed or not, include those on the perfect crystal, and the semilocal search for the defect's structures."]}}